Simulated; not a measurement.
{"material": "amorphous SiO₂/largely crystalline HfO₂ with an oxide layer of V, at 10.9×10¹⁴ cations/cm²", "family": "thinner and thicker dipole layers between amorphous silica and largely crystalline hafnia", "design": {"dopant": "V", "codopant": null, "share": 50, "cations": 12}, "added_cations_1e14_per_cm2": {"V": 10.88}, "method": "Learned potentials made this structure. NEP89 quenched the two films, and PET-MAD relaxed them, and then, with every mass set to 25 u, melted the middle of the stack at 5000 K, held it at 3200 K for 4.5 ps, cooled it to 1400 K in 9 ps and then to 100 K, and relaxed it. r²SCAN at 500 eV (PAW, Γ point, dipole correction) then relaxed it for up to 12 steps, towards 0.12 eV/Å. Atoms tagged 0 stayed where the potentials put them, and those tagged 2 moved as one body. The undoped stacks' and crystalline oxides' values were calculated beforehand in the DFT code, with the same PAW files. A threshold shift is the vacuum step of a blank, which is the same stack with a layer of HfO₂, less this stack's. Each film's order is measured by the strongest Bragg peak of its outermost 12 cations, which is 1 in a perfect crystal. With only that many atoms, even a glass has a sizeable peak by chance. They are mostly atoms that are held during the melt, so either film can be less ordered nearer the layer. A cell counts only if a chain of bonds to oxygen joins the silica to the hafnia. By our own rule, a bond is within 1.25 times the sum of two covalent radii, or 3.1 Å for Ag, Cd, Hg, Tl, Pb, Bi and Po. This test wasn't applied to the blank's cells, or to those of the check against measurements. The blank's layer has as many cations as this one. What HSE06 adds to the blank is taken from a blank with eight.", "check_against_measurements": "At this dose the method failed its check. With La, Al and Y, mean shifts from the blank were 0.37 V off, where predicting no shift gives 0.29, though the three came out in the measured order. From the stack with no layer, which wasn't the check's zero, they were 0.20 V off. The measured values were interpolated or scaled from other doses, and the other elements and quantities are unchecked at this one. No measured shift was compared for V.", "limits": "There is no silicon channel, gate metal or fixed charge, and the layer was put at the interface by hand. The potentials have no explicit long-range electrostatics. PET-MAD's energies favour large dipoles more than r²SCAN's do, so it probably exaggerates differences between layers. The slab's free faces can set its gap. The melt's height is fixed by an assumed volume for each oxide, which the added thickness mostly repeats.", "zero_of_the_shifts": "The blank only adds HfO₂ to HfO₂, which should shift nothing, yet its vacuum step lies 0.41 ± 0.05 V from that of the stack with no layer, for an unknown cause. So the zero of these shifts is unsure by about that much, and those from the blank were mostly more negative than the measured ones.", "threshold_shift_of_all_cells_V": {"mean": -0.652, "standard_error": 0.079, "cells": 111, "mean_from_the_stack_with_no_layer": -0.259}, "r2SCAN": {"vacuum_step_hafnia_less_silica_eV": -1.678, "slab_gap_eV": 2.057, "highest_filled_state_shares": {"Si": 0.0, "O": 0.93, "Hf": 0.06, "V": 0.02}, "lowest_empty_state_shares": {"Si": 0.0, "O": 0.25, "Hf": 0.01, "V": 0.74}, "threshold_shift_V": 0.154, "largest_force_left_eV_per_angstrom": 0.057, "dopants": {"V": {"effective_coordination_number": 3.77, "oxygen_bond_angstrom": 1.715, "share_of_its_oxygens_on_Si": 0.12, "share_of_its_oxygens_on_Hf": 0.64}}, "strongest_Bragg_peak_of_the_outermost": {"Hf": 1.0, "Si": 0.74}, "fewest_bonds_to_cut_to_part_the_films": 6, "Si_O_Si_bridges": 44, "oxygens_on_one_Si": 8, "O_O_bonds": 0}, "structure_from_the_learned_potentials": {"cell_angstrom": [10.5, 10.5, 32.0], "elements": "Si O O O O O O O O O Si Si O Si O O O O O Si O O Si Si Si O O Si O O O O O Si Si Si Si O O O Si O Si O O Si O Si O O O O O O O Si Si O O Si O Si Si O O Si O O O O O Si Hf Hf O Hf Hf O O O Hf O Hf O O O O O O O O O O O Hf Hf O O O O O O O O O O O Hf O O O Hf O Hf Hf O Hf O O Hf O Hf Hf O O Hf O O Hf O O Hf Hf O Hf O O O Hf O Hf O O Hf O O O O O O V O O O O O O O O O O O V V O O V O O O O O V V O O V V O O V V V O V O", "tags": "010010000000111110100001100110100011110101010110101010110010011000011110111212122212222222211122112221121221121212111212122211122111212111121221111111111111111111111111111111111111111111", "positions_angstrom": [[1.001, 0.464, 6.416], [0.848, 9.038, 10.047], [0.733, 9.462, 5.789], [10.414, 1.648, 6.074], [0.462, 7.696, 12.365], [9.079, 9.995, 8.753], [3.467, 5.588, 7.628], [7.79, 6.24, 5.428], [2.524, 7.428, 5.803], [0.857, 7.606, 7.741], [3.625, 1.691, 6.879], [9.263, 5.832, 6.01], [9.756, 2.416, 12.567], [2.435, 0.423, 14.454], [7.504, 2.066, 16.712], [6.445, 4.335, 11.328], [7.519, 6.739, 11.729], [1.061, 4.887, 7.977], [3.769, 5.479, 15.836], [0.24, 6.236, 8.37], [2.949, 3.075, 7.366], [9.174, 3.035, 8.107], [0.988, 7.881, 6.138], [7.011, 5.686, 10.599], [1.714, 3.232, 10.895], [4.939, 6.402, 5.48], [7.831, 2.153, 6.05], [9.654, 2.16, 10.986], [4.52, 2.634, 12.292], [4.55, 7.909, 7.56], [5.01, 2.606, 9.834], [6.599, 3.22, 8.107], [0.977, 0.293, 8.022], [2.572, 4.368, 8.24], [4.989, 3.671, 11.132], [0.091, 10.269, 9.319], [3.852, 6.605, 11.733], [7.233, 9.083, 10.625], [10.41, 6.859, 5.418], [4.188, 5.112, 11.191], [3.802, 6.824, 6.595], [8.163, 2.383, 10.344], [9.294, 2.764, 6.484], [8.039, 4.934, 9.6], [5.089, 1.95, 6.212], [6.636, 8.141, 11.842], [2.631, 3.958, 9.776], [7.906, 3.385, 9.084], [0.228, 3.167, 10.275], [3.947, 0.714, 8.113], [3.498, 0.397, 13.229], [9.305, 6.053, 7.635], [10.249, 0.717, 10.573], [6.349, 5.993, 7.59], [2.848, 8.231, 17.672], [3.737, 1.246, 11.871], [7.565, 9.588, 9.084], [6.233, 4.165, 5.653], [2.624, 7.251, 10.88], [6.339, 5.727, 5.983], [6.504, 0.295, 8.858], [5.049, 0.989, 9.354], [1.044, 7.637, 10.831], [2.498, 0.951, 5.968], [7.126, 8.416, 8.065], [6.422, 2.822, 6.52], [9.533, 4.225, 5.758], [0.243, 6.497, 9.971], [5.958, 6.699, 9.785], [2.351, 1.735, 11.157], [4.542, 0.325, 10.771], [5.906, 7.376, 8.295], [1.648, 3.11, 22.482], [0.034, 0.362, 21.309], [7.087, 1.755, 22.25], [8.754, 7.018, 26.153], [5.178, 8.326, 22.381], [1.75, 8.272, 24.569], [5.27, 6.927, 18.226], [1.753, 0.298, 24.764], [3.502, 9.685, 25.053], [5.252, 8.273, 24.571], [8.74, 3.051, 22.43], [0.006, 5.868, 26.577], [3.502, 3.062, 26.524], [8.753, 5.546, 24.767], [0.003, 8.308, 26.526], [5.251, 3.022, 24.568], [6.998, 3.06, 26.523], [7.002, 8.311, 26.528], [3.504, 0.622, 26.577], [10.132, 2.069, 17.89], [3.565, 4.093, 22.986], [9.101, 1.973, 20.471], [3.503, 4.433, 25.053], [0.003, 9.683, 25.055], [9.684, 7.156, 18.181], [3.396, 6.129, 19.862], [0.003, 3.06, 26.522], [7.002, 0.621, 26.582], [1.753, 3.023, 24.568], [7.078, 9.206, 22.854], [10.436, 4.178, 22.938], [3.503, 5.871, 26.58], [7.588, 6.65, 22.975], [8.752, 8.273, 24.571], [5.254, 0.297, 24.763], [0.767, 7.683, 16.927], [3.823, 3.993, 18.331], [5.252, 5.547, 24.764], [1.951, 4.621, 21.174], [7.002, 9.683, 25.057], [9.587, 3.18, 15.315], [1.754, 7.018, 26.151], [5.1, 2.7, 22.33], [5.266, 9.67, 17.958], [7.055, 0.227, 20.859], [8.752, 0.296, 24.768], [3.421, 9.329, 22.91], [5.253, 1.768, 26.151], [8.666, 6.868, 20.714], [8.752, 1.769, 26.153], [5.252, 7.018, 26.153], [7.001, 5.872, 26.577], [0.774, 7.172, 20.3], [3.524, 0.146, 20.835], [5.147, 1.768, 17.633], [0.003, 0.621, 26.578], [1.754, 1.77, 26.151], [8.216, 4.42, 21.048], [0.023, 9.56, 22.927], [1.673, 8.09, 22.41], [7.001, 4.434, 25.052], [8.893, 9.795, 20.999], [0.004, 4.434, 25.052], [0.9, 9.753, 17.356], [6.773, 4.214, 22.927], [6.665, 8.72, 20.057], [8.932, 8.165, 22.442], [1.755, 5.548, 24.761], [3.49, 5.904, 17.807], [3.499, 8.312, 26.523], [8.752, 3.022, 24.569], [0.564, 3.235, 13.838], [4.099, 8.632, 20.34], [2.967, 0.363, 18.844], [10.225, 4.506, 19.387], [6.493, 3.78, 18.798], [1.665, 9.752, 21.01], [5.177, 1.655, 20.315], [5.1, 3.088, 19.053], [1.304, 9.812, 14.071], [10.493, 1.742, 22.677], [5.298, 10.281, 21.726], [3.314, 6.327, 13.237], [5.048, 7.703, 11.88], [1.222, 4.958, 14.72], [9.235, 9.625, 13.336], [1.54, 6.001, 17.592], [7.29, 0.523, 18.796], [3.317, 6.801, 22.393], [3.227, 1.696, 22.157], [2.57, 5.99, 14.738], [2.579, 9.914, 17.484], [5.676, 6.453, 21.359], [9.151, 0.478, 15.472], [5.324, 8.388, 19.085], [6.839, 8.891, 13.278], [2.014, 7.483, 15.277], [10.045, 7.938, 15.24], [1.717, 1.852, 14.562], [1.103, 2.145, 20.305], [7.145, 5.624, 21.763], [6.358, 0.64, 17.382], [3.102, 0.032, 15.895], [4.764, 4.025, 20.835], [7.589, 10.204, 14.255], [10.264, 2.798, 19.42], [1.645, 3.966, 12.31], [0.059, 7.068, 22.777], [9.116, 1.913, 16.31], [0.019, 8.694, 13.784], [3.473, 5.36, 21.307], [6.69, 10.267, 15.821], [9.986, 6.393, 19.666], [7.194, 1.018, 13.515]]}, "structure_after_r2SCAN": {"cell_angstrom": [10.5, 10.5, 32.0], "elements": "Si O O O O O O O O O Si Si O Si O O O O O Si O O Si Si Si O O Si O O O O O Si Si Si Si O O O Si O Si O O Si O Si O O O O O O O Si Si O O Si O Si Si O O Si O O O O O Si Hf Hf O Hf Hf O O O Hf O Hf O O O O O O O O O O O Hf Hf O O O O O O O O O O O Hf O O O Hf O Hf Hf O Hf O O Hf O Hf Hf O O Hf O O Hf O O Hf Hf O Hf O O O Hf O Hf O O Hf O O O O O O V O O O O O O O O O O O V V O O V O O O O O V V O O V V O O V V V O V O", "tags": "010010000000111110100001100110100011110101010110101010110010011000011110111212122212222222211122112221121221121212111212122211122111212111121221111111111111111111111111111111111111111111", "positions_angstrom": [[1.001, 0.464, 6.416], [0.859, 9.057, 10.024], [0.733, 9.462, 5.789], [10.414, 1.648, 6.074], [0.478, 7.715, 12.305], [9.079, 9.995, 8.753], [3.467, 5.588, 7.628], [7.79, 6.24, 5.428], [2.524, 7.428, 5.803], [0.857, 7.606, 7.741], [3.625, 1.691, 6.879], [9.263, 5.832, 6.01], [9.7, 2.408, 12.56], [2.365, 0.466, 14.389], [7.353, 2.026, 16.679], [6.434, 4.333, 11.322], [7.522, 6.726, 11.733], [1.061, 4.887, 7.977], [3.68, 5.389, 15.727], [0.24, 6.236, 8.37], [2.949, 3.075, 7.366], [9.174, 3.035, 8.107], [0.988, 7.881, 6.138], [7.016, 5.68, 10.595], [1.68, 3.219, 10.882], [4.939, 6.402, 5.48], [7.831, 2.153, 6.05], [9.625, 2.155, 10.977], [4.471, 2.678, 12.243], [4.55, 7.909, 7.56], [5.002, 2.609, 9.798], [6.599, 3.22, 8.107], [0.977, 0.293, 8.022], [2.572, 4.368, 8.24], [4.976, 3.686, 11.077], [0.088, 10.282, 9.31], [3.858, 6.616, 11.656], [7.241, 9.08, 10.628], [10.41, 6.859, 5.418], [4.208, 5.145, 11.081], [3.802, 6.824, 6.595], [8.137, 2.373, 10.337], [9.294, 2.764, 6.484], [8.051, 4.931, 9.608], [5.089, 1.95, 6.212], [6.638, 8.126, 11.822], [2.608, 3.954, 9.78], [7.906, 3.385, 9.084], [0.189, 3.173, 10.275], [3.947, 0.714, 8.113], [3.463, 0.456, 13.202], [9.305, 6.053, 7.635], [10.24, 0.721, 10.572], [6.349, 5.993, 7.59], [2.703, 8.187, 17.609], [3.712, 1.277, 11.832], [7.565, 9.588, 9.084], [6.233, 4.165, 5.653], [2.646, 7.284, 10.805], [6.339, 5.727, 5.983], [6.504, 0.295, 8.858], [5.051, 0.988, 9.344], [1.066, 7.653, 10.776], [2.498, 0.951, 5.968], [7.126, 8.416, 8.065], [6.422, 2.822, 6.52], [9.533, 4.225, 5.758], [0.242, 6.501, 9.968], [5.974, 6.71, 9.788], [2.322, 1.721, 11.107], [4.543, 0.341, 10.768], [5.906, 7.376, 8.295], [1.221, 3.013, 22.352], [-0.437, 0.284, 21.225], [6.691, 1.636, 22.121], [8.266, 6.842, 26.041], [4.668, 8.226, 22.272], [1.263, 8.096, 24.457], [5.022, 6.832, 18.149], [1.266, 0.121, 24.652], [3.015, 9.508, 24.941], [4.765, 8.096, 24.459], [8.314, 2.973, 22.292], [-0.481, 5.692, 26.465], [3.015, 2.885, 26.412], [8.266, 5.369, 24.655], [-0.484, 8.132, 26.414], [4.764, 2.845, 24.456], [6.512, 2.884, 26.411], [6.515, 8.134, 26.416], [3.017, 0.445, 26.465], [9.941, 2.016, 17.824], [3.135, 3.952, 22.871], [8.744, 2.051, 20.341], [3.016, 4.257, 24.94], [-0.484, 9.507, 24.943], [9.615, 7.233, 18.016], [3.108, 5.973, 19.733], [-0.484, 2.884, 26.41], [6.515, 0.445, 26.47], [1.266, 2.847, 24.456], [6.58, 9.003, 22.744], [9.975, 4.074, 22.784], [3.016, 5.694, 26.468], [7.257, 6.388, 22.652], [8.265, 8.096, 24.459], [4.768, 0.12, 24.651], [0.66, 7.643, 16.755], [3.492, 3.829, 18.246], [4.764, 5.371, 24.652], [1.599, 4.514, 21.051], [6.515, 9.507, 24.945], [9.452, 3.21, 15.292], [1.267, 6.841, 26.039], [4.65, 2.505, 22.247], [4.963, 9.614, 17.813], [6.551, 0.112, 20.76], [8.265, 0.12, 24.656], [2.91, 9.207, 22.79], [4.766, 1.592, 26.039], [8.559, 6.972, 20.432], [8.265, 1.592, 26.04], [4.765, 6.842, 26.041], [6.514, 5.695, 26.465], [0.66, 7.094, 20.256], [3.046, 0.036, 20.733], [4.917, 1.702, 17.488], [-0.484, 0.444, 26.466], [1.267, 1.594, 26.039], [7.662, 4.429, 20.865], [-0.444, 9.434, 22.798], [1.184, 7.965, 22.252], [6.514, 4.258, 24.94], [8.405, 9.769, 20.931], [-0.483, 4.257, 24.94], [0.787, 9.714, 17.096], [6.31, 3.991, 22.866], [6.199, 8.631, 19.964], [8.466, 8.049, 22.298], [1.268, 5.372, 24.649], [3.299, 5.741, 17.681], [3.012, 8.135, 26.411], [8.265, 2.846, 24.457], [0.468, 3.272, 13.825], [3.659, 8.564, 20.216], [2.658, 0.343, 18.736], [9.9, 4.491, 19.326], [6.16, 3.684, 18.696], [1.188, 9.703, 20.874], [4.796, 1.526, 20.196], [4.79, 2.95, 18.944], [1.246, 9.848, 13.992], [10.0, 1.641, 22.599], [4.811, 10.219, 21.692], [3.289, 6.286, 13.137], [5.045, 7.712, 11.863], [1.1, 5.051, 14.626], [9.184, 9.665, 13.209], [1.387, 5.926, 17.41], [6.993, 0.414, 18.718], [2.836, 6.685, 22.288], [2.784, 1.581, 22.061], [2.514, 5.997, 14.632], [2.447, 9.874, 17.353], [5.12, 6.39, 21.329], [9.002, 0.481, 15.37], [4.893, 8.318, 18.944], [6.839, 8.853, 13.273], [2.038, 7.513, 15.163], [9.986, 7.902, 15.064], [1.629, 1.885, 14.537], [0.747, 2.092, 20.307], [6.478, 5.32, 21.687], [6.129, 0.558, 17.275], [3.04, 0.032, 15.813], [4.506, 3.918, 20.793], [7.531, 10.219, 14.196], [9.974, 2.794, 19.341], [1.607, 3.926, 12.311], [-0.423, 6.952, 22.652], [8.952, 1.915, 16.24], [-0.033, 8.736, 13.658], [3.116, 5.274, 21.214], [6.563, 10.235, 15.745], [9.836, 6.429, 19.508], [7.082, 0.995, 13.421]]}, "notes_on_the_results": {"note": "This is one small cell. Its step scatters from cell to cell by 0.6 to 1.2 V, depending on the layer, so only the mean of many is a prediction. A state's shares are as the DFT code divides it among the atoms, and another division would give other shares. In 27 of the 111 cells in the mean, cutting 3 bonds or fewer would part the two films. The other 84 have a mean shift of −0.61 ± 0.08 V."}, "run_times": ["melt and quench of 2 cells with the learned potential PET-MAD, 64 runs (186 atoms): 2,496 to 8,073 s each on 4 vCPUs (AMD EPYC, Intel Xeon).", "r²SCAN relaxation, 127 runs (186 atoms): 136 to 1,476 s each on 16 vCPUs (AMD EPYC, Intel Xeon).", "HSE06 single point, 4 runs (186 atoms): 783 to 1,793 s each on 16 vCPUs (AMD EPYC, Intel Xeon)."]}